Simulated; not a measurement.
{"formula": "C24H10N2Na2O18Zn4", "space_group": "C2/m", "property": "band gap", "method": {"name": "HSE06, without phonons or spin–orbit coupling, but for the values that name the coupling", "program": "dft", "known_error": "In our tests on crystals other than halides to which it gave 4 to 6 eV, HSE06 missed 14 measured band gaps by 0.4 eV on average, nearly always too narrow, and 28 edges of absorption by as much, either way."}, "notes": ["HSE06's band edges were sought on its k-mesh, at points where the ground state's bands lie at or near their edges, and where its own levels pointed to a narrower gap. So a place that symmetry doesn't fix is usually taken from those bands, and is only rough.", "Coordinates of k are in the reciprocal axes of the conventional cell."], "structure": {"cell": {"a": 10.172, "b": 17.894, "c": 7.461, "beta": 107.74}, "sites": [["Na", "4g", 0, 0.2477, 0], ["Zn", "8j", 0.1621, 0.276, 0.649], ["C", "4i", 0.298, 0, 0.0329], ["C", "4i", 0.3312, 0, 0.6782], ["C", "8j", 0.0176, 0.0388, 0.3555], ["C", "8j", 0.1794, 0.4322, 0.2357], ["C", "8j", 0.1881, 0.3615, 0.3423], ["C", "8j", 0.1965, 0.4324, 0.0563], ["C", "8j", 0.2217, 0.3636, 0.9562], ["O", "4h", 0, 0.2277, 0.5], ["O", "8j", 0.1143, 0.3306, 0.8498], ["O", "8j", 0.1579, 0.1529, 0.0315], ["O", "8j", 0.1929, 0.3652, 0.5126], ["O", "8j", 0.1954, 0.3007, 0.2569], ["N", "4h", 0, 0.0769, 0.5], ["H", "4h", 0, 0.1724, 0.5], ["H", "4i", 0.2829, 0, 0.1709], ["H", "4i", 0.3423, 0, 0.5386], ["H", "8j", 0.0311, 0.071, 0.2388]], "relaxed_in": "r²SCAN+rVV10", "starting_structure": "a measured one from the Crystallography Open Database"}, "values": {"band_gap_eV": 4.38, "gap_type": "indirect", "valence_top_at": "zone-boundary point k = (0, 1, 0)", "conduction_bottom_at": "zone-boundary point k = (0.5, 0.5, 0)", "least_direct_gap_eV": 4.44, "least_direct_gap_at": "near k = (0.6, 0, −0.01)", "band_gap_with_spin_orbit_eV": 4.38}, "ground_state": {"method": "r²SCAN+rVV10", "program": "dft", "energy_above_hull_meV_per_atom": 176, "band_gap_eV": 3.33, "magnetic_order": "none"}, "notes_on_the_results": {"notes": ["Spin–orbit coupling doesn't change the gap in r²SCAN on this structure, and so is taken not to change HSE06's."]}, "run_times": {"this_property": ["HSE06 single point with band energies (60 atoms, 12 k-points, bands at 4 k-points): 29 s on 32 vCPUs (AMD EPYC).", "r²SCAN single point, 2 runs (60 atoms): 13 s (20 k-points) and 25 s (75 k-points) on 16 vCPUs (AMD EPYC).", "r²SCAN single point with band energies, 3 runs (60 atoms, 20 k-points): from 12 s (bands at 10 k-points) to 25 s (bands at 48 k-points) on 16 vCPUs (AMD EPYC), summing to 53 s.", "r²SCAN+SOC single point with band energies (60 atoms, 20 k-points, with a search for the band edges over many further k-points): 39 s on 16 vCPUs (AMD EPYC).", "Together these used 50 vCPU-minutes.", "Of these, the runs added for a study of the band edges with spin–orbit coupling (methods run: r²SCAN, r²SCAN+SOC) used 35 vCPU-minutes.", "A calculation may also rest on runs that weren't added for it."]}}